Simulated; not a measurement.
{"formula": "Rb2KAuO2", "space_group": "Pnnm", "property": "relaxed structure and formation energy", "method": {"name": "r²SCAN+rVV10", "program": "dft"}, "notes": ["A learned potential took the relaxation's first steps, and DFT finished it. No distortion of lower symmetry was looked for, except any that an order of spins or orbitals brings, so the crystal may be unstable against one.", "The values with spin–orbit coupling rest on a further run, with no atom moved. All the others leave it out.", "The hull is built from a list of measured and predicted phases of these elements, in the same method. Most of those were relaxed by a learned potential and then loosely by DFT, which in a few left the potential's cell as it was.", "In our tests the cohesive energies of 22 transition metals missed by 0.4 eV per atom on average, and a compound carries its elements' errors in proportion.", "The formation energy is relative to bcc Rb, bcc K, fcc Au and O₂ molecules.", "Our list of phases has no other structure of this formula, so none was compared.", "In our tests on compounds of Rh, Ir, Pd, Pt or Au with oxygen or a halogen, the gap in r²SCAN+rVV10 was typically 30 to 50% narrower than HSE06's, which may itself be too wide.", "With spin–orbit coupling a gap in r²SCAN+rVV10 is usually too narrow, so it needn't be nearer the real one than the gap without."], "structure": {"cell": {"a": 6.027, "b": 10.958, "c": 4.225}, "sites": [["Rb", "4g", 0.3731, 0.2472, 0], ["K", "2a", 0, 0, 0], ["Au", "2c", 0, 0.5, 0], ["O", "4g", 0.2671, 0.6097, 0]], "relaxed_in": "r²SCAN+rVV10", "before_relaxation": {"source": "a calculated one, made by putting other elements into a structure from the Materials Project or the Crystallography Open Database and relaxing it with the learned potential PET-OMat", "space_group": "Pnnm", "cell": {"a": 6.102, "b": 11.439, "c": 4.377}, "sites": [["Rb", "4g", 0.3943, 0.2383, 0], ["K", "2a", 0, 0, 0], ["Au", "2c", 0, 0.5, 0], ["O", "4g", 0.2584, 0.6122, 0]]}}, "values": {"formation_energy_eV_per_atom": -1.12, "energy_above_hull_meV_per_atom": 36, "cohesive_energy_eV_per_atom": 3.14, "band_gap_eV": 2.2, "gap_is_direct": false, "least_direct_gap_eV": 2.26, "density_g_per_cm3": 5.23, "volume_Å3_per_atom": 23.25, "magnetic_order": "none", "formation_energy_with_spin_orbit_eV_per_atom": -1.119, "band_gap_with_spin_orbit_eV": 2.09, "least_direct_gap_with_spin_orbit_eV": 2.16, "dimensions_of_bonding": 3, "is_polar": false, "nearest_neighbours_Å": {"Au–O": 2.01, "Rb–O": 2.68, "K–O": 2.81}, "neighbours": {"Rb": "3 O (1 at 2.68 and 2 at 2.73 Å) [RbO₃, with angles of 101 and 125°]", "K": "4 O at 2.81 Å [KO₄ square, angles 82 to 98°]", "Au": "2 O at 2.01 Å (180° apart)", "O": "1 Au at 2.01 Å, 3 Rb (1 at 2.68 and 2 at 2.73 Å) and 2 K at 2.81 Å [OAuRb₃K₂ octahedron, angles 79 to 101°]"}, "shortest_distances_of_other_pairs_Å": {"Rb–Au": 3.52, "Rb–K": 3.52, "K–Au": 3.68, "Rb–Rb": 3.68}, "lowest_mixture_of_other_formulas": [{"formula": "Rb3AuO2", "space_group": "P2_1/c", "share_of_atoms": 0.667, "formation_energy_eV_per_atom": -1.143, "structure_is_by_analogy": true}, {"formula": "K3AuO2", "space_group": "P4_12_12", "share_of_atoms": 0.333, "formation_energy_eV_per_atom": -1.182, "structure_is_by_analogy": true}], "energy_above_that_mixture_meV_per_atom": 36}, "notes_on_the_results": {"notes": ["No moments survive from a start with parallel spins.", "The band gap is indirect, from the zone-boundary point k = (0.5, 0, 0.5) to a point near k = (0.12, 0, 0). The least direct gap lies at a point near k = (0.15, 0, 0). Here k is in the reciprocal axes of the conventional cell."], "on_the_method": {"known_error": "On compounds with a large volume per atom in our tests, it missed measured formation enthalpies by 0.06 eV per atom and volumes by 1.7% on average. Its competing phases and elements may have used any of our builds. Put on one zero, their energies agreed within 0.13 meV per atom in nine of ten, but about one magnetic run in fifty ended in another state."}}, "run_times": {"relaxation_and_ground_state": ["r²SCAN+rVV10 single point, 3 runs (12 atoms): from 8 s (24 k-points) to 14 s (36 k-points, spin-polarised) on 4 vCPUs (Intel Xeon 6975P-C), summing to 34 s.", "r²SCAN+rVV10 relaxation (12 atoms, 36 k-points, 5 steps): 16 s on 4 vCPUs (Intel Xeon 6975P-C).", "r²SCAN+rVV10 single point with band energies, 2 runs (12 atoms, 36 k-points): 19 s (bands at 34 k-points) and 26 s (bands at 66 k-points) on 4 vCPUs (Intel Xeon).", "r²SCAN+rVV10 single point with band energies (12 atoms, 36 k-points, bands at 14 k-points): 3 s on one H100 GPU.", "r²SCAN+rVV10+SOC single point with band energies (12 atoms, 24 k-points, bands at 13 k-points): 14 s on 4 vCPUs (AMD EPYC 9R45).", "r²SCAN+rVV10+SOC single point with band energies (12 atoms, 24 k-points, with a search for the band edges over many further k-points): 7 s on 16 vCPUs (AMD EPYC).", "Together these used 9.1 vCPU-minutes and 3 s of an H100."]}}